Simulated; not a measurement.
{"formula": "PbSnTe2", "space_group": "R3m", "property": "point defect", "of": {"defect": "Te on Sn's site"}, "method": {"name": "HSE06 supercell at one k-point, with the atoms held where r²SCAN+rVV10 left them after a search in PBEsol, and corrected for its size", "program": "VASP 6.6.1, with our DFT code for the band gap and the permittivities, and pydefect 0.10.1 for the correction", "known_error": "This sort of defect wasn't checked systematically, but donors' levels deeper than 0.1 eV were 0.3 eV from measured ones on average, and anion vacancies' 0.5 eV."}, "notes": ["Charges from +2 to 0 were calculated, in a supercell of 48 atoms whose images lie 12.2 Å apart. There, at one mean-value k-point, away from Γ, VASP relaxed ten defect structures with PBEsol, and then, with r²SCAN+rVV10, the best at each charge that the defect held. A relaxation stops, often at its first step in the second functional, once it is predicted to gain under 4 meV more in the first or 8 meV in the second, and that gain is counted. One that runs out of steps may have up to 50 meV left. The size correction (after Kumagai and Oba) uses a static permittivity of 37 to 45 by axis.", "Only the nearest neighbours are listed, so longer bonds may be left out.", "The remaining notes are on the crystal's structure and ground state.", "Without spin–orbit coupling, the gap in r²SCAN+rVV10 of a compound of Pb, Bi or Po can be far wider than the real one, as it is in PbTe and Bi₂Te₃.", "With spin–orbit coupling a gap in r²SCAN+rVV10 is usually too narrow, so it needn't be nearer the real one than the gap without."], "caution": "Some of these results are doubtful; see the notes after them.", "structure": {"cell": {"a": 4.42, "c": 24.235}, "sites": [["Pb", "3a", 0, 0, 0], ["Sn", "3a", 0, 0, 0.172], ["Te", "3a", 0, 0, 0.5937], ["Te", "3a", 0, 0, 0.7713]], "relaxed_in": "r²SCAN+rVV10", "starting_structure": "a calculated one from the Alexandria database"}, "values": {"host_band_gap_eV": 0.53, "stable_charges": [0], "further_charges_may_be_stable": true, "transition_levels": []}, "ground_state": {"method": "r²SCAN+rVV10", "program": "our DFT code", "energy_above_hull_meV_per_atom": 58, "magnetic_order": "none"}, "notes_on_the_results": {"notes": ["VASP then ran HSE06 on one of the defect's structures and on the perfect cell, with the atoms held. Those are the states that were stable in r²SCAN or might become so, and the hybrid hasn't tested any other charge. The valence-band top is the perfect cell's highest level, moved by r²SCAN's step from its k-point to the true top, and the gap of 0.5 eV is HSE06's by our DFT code. Spin–orbit coupling is left out, and may narrow that gap by up to about 1 eV.", "The defect is neutral at every Fermi level, with no level found in the gap. No positive state was found to be stable in the gap. No negative state was found to be stable in the gap.", "Counting from the valence-band top, the study from r²SCAN+rVV10's energies, in the same gap, has no level in the gap.", "At a charge of 0, it has 5 Te at 2.90 to 3.47 Å, where Sn had 6 Te at 3.03 to 3.33 Å (of which 1 Te is now 3.61 Å away).", "No run was made at a negative charge, since the search stops where PBEsol shows no level of the defect's own for more electrons, so such a state isn't ruled out.", "The remaining notes are on the crystal's structure and ground state.", "Another structure of this formula, one from the Materials Project in space group R-3m, lies 53 meV per atom below the crystal."]}, "run_times": {"this_property": ["Our DFT code, r²SCAN single point, 2 runs (4 atoms): 5 s (75 k-points) and 8 s (338 k-points) on 4 vCPUs (AMD EPYC).", "Our DFT code, r²SCAN single point with band energies, 5 runs (4 atoms, 196 k-points): from 5 s (bands at 4 k-points) to 13 s (bands at 99 k-points) on 4 vCPUs (AMD EPYC), summing to 41 s.", "Our DFT code, HSE06 single point with band energies (4 atoms, 108 k-points, bands at 9 k-points): 86 s on 16 vCPUs (AMD EPYC).", "Our DFT code, r²SCAN DFPT Γ-point phonons, permittivity and Born charges with their ground state (4 atoms, 196 k-points, 784-point k-mesh for the density and further k-points of its own for the field's response): 44 s on 16 vCPUs (AMD EPYC).", "pydefect, finite-size charge corrections, 5 runs: 2 to 3 s each on 4 vCPUs, summing to 13 s.", "Its runs, timed or not, include those on the perfect crystal, and the semilocal search for the defect's structures."]}}